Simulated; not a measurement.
{"formula": "PbV2O6", "space_group": "C2/m", "property": "large polarons", "method": {"name": "r²SCAN+rVV10, by Fröhlich's model and Feynman's solution of it, from the band masses, the Born charges and the vibrations at Γ, with the response to a field in r²SCAN", "program": "dft", "known_error": "In our tests on six simple semiconductors and halides, the electrons' coupling lay within 20% of the value that follows from measurements in five (listed by Devreese, arXiv:cond-mat/0004497) and was half of it in CuCl (whose measured phonon we took from memory), and holes, edges of d or f bands and compounds of Pb, Bi or Po weren't tested."}, "notes": ["Spin–orbit coupling is left out. Where an edge is made of the levels of Pb, other than s levels, it can change that carrier's mass severalfold, and the other values change with the mass.", "Masses are in electron masses, at the polar phonons' energy from each band edge, and α is the Fröhlich coupling. The model leaves out short-range forces, which can trap a carrier whatever its α.", "Here k is in the reciprocal vectors of the cell that is given.", "The remaining notes are on the crystal's structure and ground state.", "In our tests on thirteen oxides of pentavalent V, the gap in r²SCAN was from 13% narrower than the measured one to 30% wider, and more often wider."], "caution": "The crystal's structure or ground state is in some doubt; see the notes after the results.", "structure": {"cell": {"a": 15.473, "b": 3.656, "c": 9.349, "beta": 111.14}, "sites": [["Pb", "4i", 0.1243, 0, 0.2201], ["V", "4i", 0.1645, 0, 0.6324], ["V", "4i", 0.395, 0, 0.1535], ["O", "4i", 0.0934, 0, 0.4549], ["O", "4i", 0.11, 0, 0.7928], ["O", "4i", 0.2735, 0, 0.6345], ["O", "4i", 0.3332, 0, 0.3057], ["O", "4i", 0.3325, 0, 0.9711], ["O", "4i", 0.4934, 0, 0.83]], "relaxed_in": "r²SCAN+rVV10", "starting_structure": "a calculated one from the Materials Project"}, "values": {"electron_frohlich_coupling": null, "electron_polaron_binding_meV": null, "electron_polaron_mass_m_e": null, "hole_frohlich_coupling": 5.7, "hole_polaron_binding_meV": null, "hole_polaron_mass_m_e": null, "mean_longitudinal_polar_phonon_meV": 52}, "ground_state": {"method": "r²SCAN+rVV10", "program": "dft", "energy_above_hull_meV_per_atom": 12, "magnetic_order": "none"}, "notes_on_the_results": {"notes": ["ε∞ is 5.20 and ε₀ is 21.1, and 1/ε∞ − 1/ε₀, as a mean over directions, is 0.142. The longitudinal polar modes that screen most lie between 16 and 120 meV. One mean stands for them only roughly.", "Electrons, at the zone-boundary point k = (0.5, 0.5, −0.5): by our interpolation, one of their bands is flat, or curves the other way, in some direction, so no mass is given, and the model isn't applied.", "Holes, at a point near k = (0.9, 0.44, 0.09): the conductivity mass is 4.2, and α uses ⟨√m⟩² = 5.3. Summed over the polar modes, α is 5.70, and with a mean phonon of 51 meV the length √(ħ/2mω) is 3.8 Å. The polaron is bound by 320 meV, and its mass is 46. With the band's anisotropy, the coupling adds to the polaron's mass, to first order, as α = 7.76 would in a round band. By direction and band, the masses run from about 1.6 to 53 or more, so one mass stands for them only roughly. The polaron's binding and mass count as no value, since so strongly coupled a carrier may well trap itself and hop, which a large polaron's model doesn't describe.", "Each band within 0.12 eV of an edge is calculated out to 0.4 Å⁻¹ from it, and interpolated smoothly between the calculated directions. The conductivity mass is from the carriers' mean squared speed in those bands, by Boltzmann's weights. Their kT is set to two fifths of the phonons' energy, so that a parabolic band's current would be carried at that energy.", "For the coupling and the range of masses, a band is taken as a parabola in each direction, which understates α and the polaron's mass where it flattens further out. Where it doesn't reach the phonons' energy, the parabola is fitted where it comes nearest to that, and is rough. In the coupling, a split-off band counts by its Boltzmann factor at 300 K, or is left out if it's over 0.04 eV away and flat in some direction. A polaron's mass is the conductivity mass times the factor that Feynman's whole solution gives for the ellipsoid that best fits its band.", "The remaining notes are on the crystal's structure and ground state.", "The crystal lies 12 meV per atom above another structure of this formula, one built by analogy with a form of PbNb₂O₆, in space group R-3."]}, "run_times": {"this_property": ["r²SCAN+rVV10 finite-difference Γ-point phonons with their ground state (18 atoms, 60 k-points): 2.5 min on 16 vCPUs (AMD EPYC).", "r²SCAN DFPT permittivity and Born charges with their ground state (18 atoms, 60 k-points, further k-points of its own for the field's response): 15 s on 16 vCPUs (AMD EPYC).", "r²SCAN+rVV10 single point with band energies, 4 runs (18 atoms, 60 k-points): from 5 s (bands at 15 k-points) to 20 s (bands at 393 k-points) on 16 vCPUs (AMD EPYC), summing to 44 s.", "r²SCAN+rVV10 single point with band energies (18 atoms, 60 k-points, bands at 1 k-point): 11 s on 4 vCPUs (AMD EPYC).", "Together these used 57 vCPU-minutes."]}}